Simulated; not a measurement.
{"formula": "Ba4Y2Cu5PdO14", "space_group": "Fmmm", "property": "band gap", "method": {"name": "HSE06, without phonons or spin–orbit coupling", "program": "dft", "known_error": "In our tests HSE06 and r²SCAN disagreed on which magnets are half-metals, as on Co₂MnSi and Co₂FeSi, and we have no test of one spin's gap against measurement."}, "notes": ["HSE06 exaggerates a metal's splitting of the spins, and can make a half-metal of one that really has no such gap, or no moments.", "The calculation keeps the crystal's symmetry, so it could miss a gap that needs orbitals or charges to order, or atoms to pair.", "Spin–orbit coupling, which is left out, can open a gap in a partly filled 4d or 5d shell.", "The remaining notes are on the crystal's structure and ground state.", "r²SCAN binds monovalent Cu in oxides too weakly against divalent Cu and the metal, by about 0.1 eV for each Cu atom in our test against measurement. So it makes Cu₂O unstable against CuO and Cu, though the real one is stable.", "Without a U, r²SCAN can turn an insulating oxide or halide with moments into a metal.", "r²SCAN can give a metal moments that are too large, or that the real one lacks, and can choose the wrong order."], "values": {"band_gap_eV": 0.0, "gap_of_one_spin_eV": 0.32, "sizes_of_the_largest_moments_within_atomic_spheres_μB": {"Cu": 0.68, "Pd": 0.33, "O": 0.15}}, "structure": {"cell": {"a": 7.633, "b": 7.781, "c": 23.441}, "sites": [["Ba", "16j", 0.25, 0.25, 0.0922], ["Y", "8f", 0.25, 0.25, 0.25], ["Cu", "4a", 0, 0, 0], ["Cu", "8i", 0, 0, 0.1788], ["Cu", "8i", 0, 0, 0.3219], ["Pd", "4b", 0, 0, 0.5], ["O", "8h", 0, 0.2398, 0], ["O", "8i", 0, 0, 0.0794], ["O", "8i", 0, 0, 0.4156], ["O", "16m", 0, 0.2489, 0.1891], ["O", "16n", 0.249, 0, 0.1896]], "relaxed_in": "r²SCAN", "starting_structure": "a calculated one from the Alexandria database"}, "ground_state": {"method": "r²SCAN", "program": "dft", "energy_above_hull_meV_per_atom": 20, "band_gap_eV": 0.0, "magnetic_order": "ferrimagnetic"}, "notes_on_the_results": {"notes": ["It is a half-metal in HSE06: the majority spin has a gap of 0.32 eV, with the Fermi level about 0.1 eV above the gap's lower edge.", "In r²SCAN it isn't a half-metal."]}, "run_times": {"this_property": ["HSE06 single point with band energies, 2 runs (26 atoms, 75 k-points, bands at 9 k-points, spin-polarised): 2.3 to 2.8 min each on 32 vCPUs (AMD EPYC).", "PBEsol+U single point, 2 runs (26 atoms, 9 k-points, spin-polarised): 13 to 16 s each on 4 vCPUs (AMD EPYC).", "PBEsol+U search for the lowest filling of the orbitals (26 atoms, 9 k-points, spin-polarised, light settings): 44 s on 4 vCPUs (AMD EPYC).", "Together these used 2.8 vCPU-hours."]}}